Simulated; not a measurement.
{"formula": "Cs3La2SmS6", "space_group": "C2/m", "property": "band gap", "method": {"name": "HSE06, without phonons or spin–orbit coupling", "program": "our DFT code", "known_error": "In our tests on six semiconductors with 4f electrons in the core, HSE06's gap was narrower than the measured one, mostly an edge of absorption, by 0.35 eV on average and by up to 0.6."}, "notes": ["HSE06's band edges were sought on its k-mesh, at points where the ground state's bands lie at or near their edges, and where its own levels pointed to a narrower gap. So a place that symmetry doesn't fix is usually taken from those bands, and is only rough.", "Real 4f levels can lie within the gap, and absorb light below it.", "Coordinates of k are in the reciprocal axes of the conventional cell.", "The remaining notes are on the crystal's structure and ground state.", "Sm is calculated as trivalent, with its 4f electrons held in the core, so their moment and levels are left out. Its PAW file is pslibrary's, regenerated with an added f projector that was set by agreement with VASP.", "Sm's empty 4f level may really lie below the conduction band, and narrow the gap."], "values": {"band_gap_eV": 3.22, "gap_type": "indirect", "valence_top_at": "Γ", "conduction_bottom_at": "zone-boundary point k = (0, 1, 0)", "least_direct_gap_eV": 3.38, "least_direct_gap_at": "near k = (0.5, 0.39, −0.5)"}, "structure": {"cell": {"a": 7.37, "b": 12.765, "c": 8.403, "beta": 107}, "sites": [["Cs", "2a", 0, 0, 0], ["Cs", "4g", 0, 0.3325, 0], ["La", "4h", 0, 0.1666, 0.5], ["Sm", "2d", 0, 0.5, 0.5], ["S", "4i", 0.2371, 0, 0.6886], ["S", "8j", 0.2256, 0.3371, 0.6881]], "relaxed_in": "r²SCAN+rVV10", "starting_structure": "a calculated one from the Alexandria database"}, "ground_state": {"method": "r²SCAN+rVV10", "program": "our DFT code", "energy_above_hull_meV_per_atom": 4, "band_gap_eV": 2.65, "magnetic_order_without_4f_moments": "none"}, "run_times": {"this_property": ["Our DFT code, HSE06 single point with band energies (12 atoms, 3×3×3 k-mesh, bands at 8 k-points): 4.6 min on 16 vCPUs (Intel Xeon)."]}}